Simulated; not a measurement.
{"title": "Diffusion of O through Ti₂AlN, as an interstitial", "series": ["Light impurities in Ti₂AlN, between the sites", "O in conducting nitrides, between the sites"], "method": "Plane-wave PAW DFT in VASP 6.6.1, in a neutral periodic cell of the ideal crystal, of fixed size, with no spin–orbit coupling. The supercells have no spin, though PBEsol tested the guest's main structures for a moment. The learned potentials PET-OMat-S 1.0 and PET-MAD-S 1.6 proposed structures and shaped the optimiser's steps, and give none of the values. r²SCAN relaxed them with quicker settings: a coarse 2×2×2 k-mesh, a smearing of 0.2 eV, a cutoff of 400 eV, and softer PAW datasets, some with fewer semicore shells. Those also gave the guest's force constants, by central differences with the host held still. Its final energies are single points at 500 eV, with the recommended or harder datasets, on a 5×5×4 mesh in the coarse mesh's density (Harris's energy), extrapolated from a smearing of 0.1 eV to none. For those each structure was given any symmetry that it had within 0.1 Å, and stretched to those datasets' lattice, which was relaxed at 800 eV. r²SCAN+rVV10, PBEsol and RPBE gave single points at those structures on the coarse mesh, stretched to each one's own lattice (for r²SCAN+rVV10 only to first order, by the pressure), and take r²SCAN's correction for the mesh and its force constants. Each relaxed its own gases and elements.", "search": "Between them the potentials found 29 forms and tried 126 paths. r²SCAN's runs on those that could matter numbered 32 for single points, 1 for relaxations and 3 for searches for saddles. Each new saddle that converged was followed down to its ends. Twenty random cases were searched again, harder and from another seed but with the same potentials. They gave no path that was over 0.02 eV (1%) lower. The guest may push out a host atom that stays near, but the crystal has no other defect. In a real film, grain boundaries are often much faster than the lattice.", "definitions": "A migration barrier is the highest saddle of the lowest path found on which the guest can travel without end in those directions, over its lowest form. Directions are on the conventional cell's three axes. The diffusivity is a lone interstitial's, from harmonic transition-state theory for each hop found, summed over the crystal's network of them. It counts only the guest's own vibrations, and leaves out the host's, tunnelling, recrossing, expansion, melting and changes of phase. The theory fails where a barrier is under a few kT, and an error of 0.1 eV is 0.75 decades at 400 °C. The activation energy and D₀ are those of the tangent to ln D against 1/kT. The permeability is the interstitials' steady flux times a film's thickness, with 1 bar of each named gas on one side and no guest on the other. It assumes a dilute solution, surfaces in equilibrium with the gases, and that no compound of the guest forms, so under a reactive gas it's only a coefficient, to be scaled down to the guest's real activity. A relaxation volume is the defect's swelling of the crystal at a fixed shape: the rise in the cell's pressure times its volume, over the bulk modulus for an even scaling of the perfect crystal. A free crystal's can differ much where the crystal is anisotropic or its atoms shift under pressure, and a small one even in sign. The strain energy is roughly what the even swelling would release, and hasn't been taken off.", "known_errors": "The main method was set against measurements of B, C, N or O in compounds: 1 of its activation energies was off by 8% (0.17 eV too high). That had too few cases for a verdict. Any other quantity here is unchecked. In tests, a still finer mesh moved barriers by up to 0.04 eV (3%) in eight cases, harder datasets at 600 eV by up to 0.01 eV (1%) in six, and a self-consistent density by as much in five. The fine mesh's own correction can be 0.2 eV (about 10%), so the path that the coarse one chose may not be quite the lowest. The cell's size wasn't tested. Relaxation volumes come from the coarse mesh, and were up to 12% off for five interstitials, and probably about 20% for copper's vacancy, though one doubtful test gave 50%. A hop that seemed to lie well under the highest had only one single point, which can miss its top.", "host": {"name": "Ti₂AlN", "structure": "layered MAX phase", "space_group": "P6_3/mmc (194)", "r²SCAN lattice constants, Å": [2.98, 2.98, 13.623], "r²SCAN bulk modulus, under a uniform stretch with no relaxation, GPa": 186, "supercell": "128 sites, about 12 Å or more from their images", "formation energy, eV per atom": {"r²SCAN": -1.29, "r²SCAN+rVV10": -1.32, "PBEsol": -1.29, "RPBE": -1.06}, "r²SCAN mean Bader charges, e": {"Ti": 1.35, "Al": -0.84, "N": -1.85}}, "traps": "In r²SCAN, the Al vacancy binds this guest by 0.71 eV. In r²SCAN, the N vacancy binds this guest by 2.46 eV. In r²SCAN, the Ti vacancy binds this guest by 0.20 eV. Such traps lower the effective diffusivity, but not the steady permeation by interstitials.", "values": {"migration barrier within the (0 0 1) plane, eV": {"static": {"r²SCAN": 1.68, "r²SCAN+rVV10": 1.71, "PBEsol": 1.61, "RPBE": 1.49}, "with zero-point energies": {"r²SCAN": 1.66, "r²SCAN+rVV10": 1.69, "PBEsol": 1.6, "RPBE": 1.47}}, "migration barrier in all three dimensions, eV": {"static": {"r²SCAN": 5.6, "r²SCAN+rVV10": 5.65, "PBEsol": 5.25, "RPBE": 5.05}, "with zero-point energies": {"r²SCAN": 5.59, "r²SCAN+rVV10": 5.64, "PBEsol": 5.25, "RPBE": 5.05}}, "agreement": "r²SCAN, r²SCAN+rVV10, PBEsol and RPBE put the lowest static barrier from 1.49 to 1.71 eV, a spread of 13% of r²SCAN's value.", "diffusivity in the fastest direction": {"direction, in r²SCAN at 400 °C": "within the (0 0 1) plane", "log₁₀ D, with D in m²/s": {"100 °C": {"r²SCAN": -28.7, "r²SCAN+rVV10": -28.9, "PBEsol": -27.6, "RPBE": -26.0}, "400 °C": {"r²SCAN": -18.5, "r²SCAN+rVV10": -18.6, "PBEsol": -17.9, "RPBE": -17.0}, "800 °C": {"r²SCAN": -13.7, "r²SCAN+rVV10": -13.8, "PBEsol": -13.3, "RPBE": -12.8}}, "activation energy at 400 °C, eV": {"r²SCAN": 1.69, "r²SCAN+rVV10": 1.72, "PBEsol": 1.61, "RPBE": 1.5}, "log₁₀ D₀ at 400 °C, with D₀ in m²/s": {"r²SCAN": -5.8, "r²SCAN+rVV10": -5.8, "PBEsol": -5.8, "RPBE": -5.8}}, "diffusivity in the slowest direction": {"direction, in r²SCAN at 400 °C": "along [0 0 1]", "log₁₀ D, with D in m²/s": {"100 °C": {"r²SCAN": -80.9, "r²SCAN+rVV10": -81.6, "PBEsol": -76.2, "RPBE": -73.5}, "400 °C": {"r²SCAN": -47.2, "r²SCAN+rVV10": -47.6, "PBEsol": -44.6, "RPBE": -43.1}, "800 °C": {"r²SCAN": -31.6, "r²SCAN+rVV10": -31.8, "PBEsol": -29.9, "RPBE": -29.0}}, "activation energy at 400 °C, eV": {"r²SCAN": 5.6, "r²SCAN+rVV10": 5.65, "PBEsol": 5.25, "RPBE": 5.05}, "log₁₀ D₀ at 400 °C, with D₀ in m²/s": {"r²SCAN": -5.3, "r²SCAN+rVV10": -5.3, "PBEsol": -5.3, "RPBE": -5.3}}, "log₁₀ of the permeability in the fastest direction, in atoms m⁻¹ s⁻¹": {"under O₂": {"100 °C": {"r²SCAN": 45.8, "r²SCAN+rVV10": 47.0, "PBEsol": 44.5, "RPBE": 38.2}, "400 °C": {"r²SCAN": 33.3, "r²SCAN+rVV10": 34.0, "PBEsol": 32.6, "RPBE": 29.1}, "800 °C": {"r²SCAN": 27.6, "r²SCAN+rVV10": 28.1, "PBEsol": 27.2, "RPBE": 25.0}}, "under H₂O and H₂": {"100 °C": {"r²SCAN": 17.5, "r²SCAN+rVV10": 18.8, "PBEsol": 14.1, "RPBE": 11.5}, "400 °C": {"r²SCAN": 18.8, "r²SCAN+rVV10": 19.5, "PBEsol": 16.9, "RPBE": 15.4}, "800 °C": {"r²SCAN": 19.5, "r²SCAN+rVV10": 20.0, "PBEsol": 18.4, "RPBE": 17.5}}}}, "the lowest form, in r²SCAN": {"form": "The guest lies 1.72 Å from the nearest site, which is one of Al.", "guest's nearest atoms' distances, Å": {"Al": [1.9, 1.9, 1.9], "Ti": [2.15, 2.15]}, "guest's Bader charge, e": -1.78, "guest's Bader volume, Å³": 11.8, "quanta of the guest's vibrations, meV": [48, 58, 58], "relaxation volume, Å³": 2.3, "strain energy of the fixed cell, eV": 0.0, "atoms around the guest (x y z from it, Å)": "Al 0.00 1.90 0.00; Al -1.64 -0.95 0.00; Al 1.64 -0.95 0.00; Ti 0.00 0.00 2.15; Ti 0.00 0.00 -2.15; Al -2.98 1.72 0.00; Al 0.00 -3.44 0.00; Al 2.98 1.72 0.00"}, "the highest saddle for travel within the (0 0 1) plane, in r²SCAN": {"on a hop in which": "the guest moves 1.95 Å", "form": "The guest lies 1.62 Å from the nearest site, which is one of Al.", "guest's nearest atoms' distances, Å": {"Al": [1.83, 1.83], "Ti": [1.95]}, "guest's Bader charge, e": -1.67, "guest's Bader volume, Å³": 12.2, "quanta of the guest's vibrations across the path, meV": [57, 65], "relaxation volume, Å³": 5.0, "strain energy of the fixed cell, eV": 0.01, "atoms around the guest (x y z from it, Å)": "Al -0.77 -1.53 -0.65; Al 0.94 1.43 -0.65; Ti 0.92 -0.53 1.64; Al -2.20 1.27 -0.67; Ti -2.09 -0.52 1.60; Ti -0.60 2.07 1.60; N -0.60 0.35 2.79; Al 2.58 -1.49 -0.63; Ti 0.88 -0.51 -2.89"}, "the highest saddle for travel in all three dimensions, in r²SCAN": {"on a hop in which": "an atom of N moves 2.17 Å", "form": "The guest is on a site of N, 0.11 Å from its centre. Site with no atom of its own within 0.7 Å: N (3.1 Å from the guest). An atom of N (3.4 Å from the guest) lies off the sites, or shares one. An atom of N (3.8 Å from the guest) lies off the sites, or shares one.", "guest's nearest atoms' distances, Å": {"Ti": [2.03, 2.03, 2.11, 2.12, 2.12, 2.14]}, "guest's Bader charge, e": -1.47, "guest's Bader volume, Å³": 9.7, "quanta of the guest's vibrations, meV": [54, 58, 69], "relaxation volume, Å³": 7.6, "strain energy of the fixed cell, eV": 0.02, "atoms around the guest (x y z from it, Å)": "Ti 0.10 -1.59 1.27; Ti -0.04 1.67 -1.16; Ti 1.47 -0.97 -1.15; Ti -1.53 0.79 1.23; Ti 1.51 0.81 1.24; Ti -1.51 -0.94 -1.19; N 1.44 2.48 0.02; N -1.52 2.49 0.04; N 2.95 -0.09 0.04; N -2.99 -0.09 0.05; N 1.46 -2.66 0.08; N -1.18 -2.88 1.48"}, "path": {"about": "These hops can be repeated without end, with any steps between forms that differ by under 0.35 Å, which are taken to have no barrier and aren't listed. Energies here are r²SCAN's with the quicker settings, which can be 0.1 eV or more off, over form A, which is the lowest. A form with no energy wasn't fully relaxed in DFT, and its shape may be a learned potential's.", "forms": {"A": {"energy, eV": 0.0, "form": "The guest lies 1.72 Å from the nearest site, which is one of Al.", "guest's nearest atoms' distances, Å": {"Al": [1.9, 1.9, 1.9], "Ti": [2.15, 2.15]}}, "B": {"energy, eV": null, "form": "The guest lies 1.94 Å from the nearest site, which is one of Al.", "guest's nearest atoms' distances, Å": {"Al": [2.03, 2.04, 2.04], "Ti": [2.15, 2.15, 2.16], "N": [2.6]}}}, "hops": [{"from": "A", "to": "B", "in which": "the guest moves 1.95 Å", "top, eV": 1.66}, {"from": "B", "to": "A", "in which": "the guest moves 1.95 Å", "top, eV": 1.66}]}, "notes_on_the_results": {"doubts": ["At a limiting saddle it's mostly the host's atoms that move, so its prefactor assumes a quantum of 20 meV for them."]}, "run_times": ["a perfect crystal, relaxed in r²SCAN in VASP, 4 runs (1 to 8 atoms): 50 to 645 s each on 32 vCPUs (AMD EPYC).", "a perfect crystal, relaxed in PBEsol in VASP, 3 runs (1 to 8 atoms): 27 to 368 s each on 32 vCPUs (AMD EPYC, Intel Xeon).", "a perfect crystal, relaxed in RPBE in VASP, 3 runs (1 to 8 atoms): 27 to 439 s each on 32 vCPUs (AMD EPYC).", "a perfect crystal, relaxed in r²SCAN+rVV10 in VASP, 3 runs (1 to 8 atoms): 52 to 522 s each on 32 vCPUs (AMD EPYC).", "a reference gas, relaxed in r²SCAN in VASP, with its vibrations, 4 runs (2 to 3 atoms): 197 to 478 s each on 16 vCPUs (AMD EPYC).", "a reference gas, relaxed in PBEsol in VASP, with its vibrations, 4 runs (2 to 3 atoms): 131 to 297 s each on 16 vCPUs (AMD EPYC, Intel Xeon).", "a reference gas, relaxed in RPBE in VASP, with its vibrations, 4 runs (2 to 3 atoms): 90 to 297 s each on 16 vCPUs (AMD EPYC, Intel Xeon).", "a reference gas, relaxed in r²SCAN+rVV10 in VASP, with its vibrations, 4 runs (2 to 3 atoms): 550 to 1,448 s each on 16 vCPUs (AMD EPYC).", "single points in r²SCAN and r²SCAN+rVV10 in VASP, with Bader charges by critic2, and r²SCAN's levels on the fine mesh, 5 runs (128 to 129 atoms): 1,913 to 8,219 s each on 32 vCPUs (AMD EPYC, Intel Xeon).", "a PBEsol single point in VASP, on the coarse mesh, 5 runs (128 to 129 atoms): 715 to 1,333 s each on 16 vCPUs (AMD EPYC, Intel Xeon).", "a RPBE single point in VASP, on the coarse mesh, 5 runs (128 to 129 atoms): 866 to 1,444 s each on 16 vCPUs (AMD EPYC, Intel Xeon).", "a search for forms and paths with the learned potential PET-OMat-S 1.0, which only proposes structures (129 atoms): 1,514 s on 8 vCPUs (AMD EPYC).", "a search for forms and paths with the learned potential PET-MAD-S 1.6, which only proposes structures (129 atoms): 2,716 s on 8 vCPUs (AMD EPYC).", "the choice of the next runs, with any further paths from the learned potential PET-OMat-S 1.0, 5 runs: 2 to 5 s each on 4 vCPUs (AMD EPYC, Intel Xeon).", "a r²SCAN single point in VASP, to screen a proposed structure, 32 runs (129 atoms): 481 to 1,788 s each on 16 vCPUs (AMD EPYC, Intel Xeon).", "a r²SCAN relaxation in VASP, with the guest's force constants (129 atoms): 1,932 s on 32 vCPUs (AMD EPYC).", "a r²SCAN search for a saddle in VASP, with the guest's force constants and a descent to its ends, 3 runs (129 atoms): 6,251 to 13,823 s each on 32 vCPUs (AMD EPYC).", "PBEsol single points in VASP, with and without spin, 2 runs (129 atoms): 1,721 to 2,268 s each on 16 vCPUs (AMD EPYC, Intel Xeon)."]}